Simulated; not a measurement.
{"formula": "YFe2SiP", "space_group": "I4mm", "property": "magnetic ground state among collinear orders", "method": {"name": "r²SCAN", "program": "dft", "known_error": "On metals of V to Ni other than oxides and halides in our tests, it told rightly whether a magnet has a net moment or is an antiferromagnet in 82 of 96, made strong magnets' net moments 14% too large on average, and gave moments to 13 of 22 that have no magnetic order. Its competing phases and elements may have used any of our builds. Put on one zero, their energies agreed within 0.13 meV per atom in nine of ten, but about one magnetic run in fifty ended in another state."}, "notes": ["The moments are spins alone, and a site's is that within a sphere whose radius is about 0.4 of its atom's shortest bond.", "r²SCAN puts the magnetic metals Cr, Fe and Co too low in energy beside many of their compounds, so one that has been made can seem unstable, most of all where that element is among its competing phases.", "Plain r²SCAN's moments in the antiferromagnetic metals that we tested were about right where the measured ones are large, but 1 to 2 μB too high where those are about 2 μB or less. Plain r²SCAN also gives moments, small or large, to many metals that have no magnetic order."], "caution": "Some of these results are doubtful; see the notes after them.", "values": {"magnetic_order": "antiferromagnetic", "kind_of_order_is_decided_in_this_method": true, "net_moment_μB_per_formula_unit": 0.0, "site_moments_μB": {"Fe": [2.05, -2.05]}, "list_of_orders": [{"order": "the ground state's order (spins opposed in half of the Fe–Fe pairs at 2.75 Å and all at 4.89 Å)", "energy_meV_per_magnetic_atom": -71}, {"order": "spins opposed in half of the Fe–Fe pairs at 2.75 Å and none at 4.89 Å", "energy_meV_per_magnetic_atom": -56}, {"order": "spins opposed in all of the Fe–Fe pairs at 2.75 Å and none at 4.89 Å", "energy_meV_per_magnetic_atom": -29}, {"order": "spins opposed in all of the Fe–Fe pairs at 2.75 Å and all at 4.89 Å (1.6 μB on Fe)", "energy_meV_per_magnetic_atom": -3.6}, {"order": "parallel spins", "energy_meV_per_magnetic_atom": 0}]}, "structure": {"cell": {"a": 3.888, "c": 9.782}, "sites": [["Y", "2a", 0, 0, 0], ["Fe", "4b", 0, 0.5, 0.2446], ["Si", "2a", 0, 0, 0.3723], ["P", "2a", 0, 0, 0.6221]], "relaxed_in": "r²SCAN", "starting_structure": "a calculated one from the Open Quantum Materials Database"}, "ground_state": {"method": "r²SCAN", "program": "dft", "energy_above_hull_meV_per_atom": 154}, "notes_on_the_results": {"notes": ["By their coarse meshes of k-points, the list's energies can be several meV off.", "Spins are opposed in half of the Fe–Fe pairs at 2.75 Å and in all at 3.89 Å.", "This is the lowest state found from 21 collinear starts. The list's distances and energies, per Fe, are from rougher runs with fewer k-points, on one structure close to the final one. With the two compared states relaxed and with the full k-points, this state lies 15.9 meV per Fe below parallel spins. The list leaves out further states, from +11.2 up.", "In its magnetic order, a distortion strains the crystal by up to 1.4%, which is averaged out in the structure that is given."]}}